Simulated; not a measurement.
{"film": "amorphous In–Ga–Zn oxide (In:Ga:Zn = 1:4:1)", "defect": "none", "method": "Plane-wave PAW DFT in VASP 6.6.1, with the potentials In_d, Ga_d_GW, Zn, O and H, at 450 eV, in a periodic amorphous cell of about 72 metal atoms, made self-consistent at the one k-point (¼, ¼, ¼). Each run begins with a rough one in PBEsol, which in a charged cell gives a BRMIX warning, as it starts from neutral atoms. Every run is a single point at a structure that r²SCAN relaxed in our DFT code, in a cell that a learned potential had quenched. r²SCAN and LAK are meta-GGAs, and HSE06 is a screened hybrid. A shift is a core electron's binding energy, as XPS sees it, less its element's mean in the perfect cell. An initial-state shift has no hole, and is that of the depth of r²SCAN's 1s level, for the metals too. A shift with the hole comes from the cost in total energy of taking an electron from one atom's O 1s, In 3d, Ga 2p or Zn 2p shell and out of the cell, while the valence electrons relax, without spin, and the atoms and the other core electrons are held. That cost less the 1s level's depth is set against its mean over eight O, or two atoms of that metal, drawn at random from the perfect cell, and the difference is added to the initial-state shift. So a cell's drawn atoms of one element have the same mean shift in every method, and the methods' agreement on the metals is partly by construction. The crystals were relaxed in r²SCAN in VASP, and then run likewise. In, Ga and Zn count as bonded to O within 2.65, 2.35 and 2.5 Å, and to H within 2.45, 2.2 and 2.25, and H to O within 1.3.", "film's_making": "The film is modelled by 8 cubic, periodic and stoichiometric cells of 174 atoms, with no surface and no hydrogen of their own. A learned potential cooled each from a melt, at 10 K/ps from 1,900 to 700 K, at no pressure. r²SCAN relaxed the cells to zero pressure, though a cube keeps a shear stress of about 1 GPa, and aged them: it put a vacancy (neutral, and +2) or a proton at each O, or a hydride beside each metal atom, relaxed, undid that and relaxed again, and kept any form that was over 0.04 eV lower with no O–O or metal–metal bond. A wider search can still find lower ones. A sputtered or ALD film isn't made so, and its structure may differ.", "known_errors": "An initial-state shift can have the wrong sign beside a defect: in our first 450 or so defects, r²SCAN's hole added 0.4 to 1.0 eV at a hydroxyl, and took 0.3 to 1.0 eV from a metal with trapped electrons, 0.2 ± 0.1 from a hydride's metal and 0.1 ± 0.2 from an O beside a vacancy. Beside a charged defect that was alone, with no free carriers, the shifts would be roughly 0.2 eV higher for each positive charge and lower for each negative one, which can be 100% of them, and that isn't added. The few drawn atoms leave the zero of the shifts with a hole unsure by about 0.04 eV, or 8% of a shift of 0.5 eV. In five defects' cells, a cutoff of 600 eV or four k-points moved r²SCAN's shifts by at most 0.01 eV, or 2% of their mean size. Between gases, such shifts were within about 5% of those of PySCF with all electrons, though each metal had only two or three gases. No larger cell was tried, and no second code has repeated a film.", "lab_check": "Against hydroxyls' measured O 1s shifts in eight crystalline hydroxides and oxyhydroxides, r²SCAN's were 14% (0.16 eV) off on average, mostly too small, which passes our bar of 25%. LAK's and HSE06's were 12% off. In amorphous InGaZnO₄, ZnGa₂O₄ and ZnAl₂O₄, seven separations of O 1s from a metal's line, less the same in that metal's own oxide, were 92% (0.23 eV) off in r²SCAN, which misses that bar, though the sources themselves scatter by 0.1 to 0.3 eV. The shifts of metal–metal bonds in GaSe and InSe had the right sign and were 33% too small, but are too few for a test. No shift at a vacancy or a hydride was checked.", "series": "XPS shifts: perfect cells of amorphous In–Ga–Zn oxide (In:Ga:Zn = 1:4:1)", "cell": {"name": "cell 6", "atoms": "In12 Ga48 Zn12 O102", "side_Å": 13.08, "film's_density_g/cm³": 5.53}, "atoms": [{"line": "In 3d of atom 0", "neighbours": "O at 2.02, 2.06, 2.07 and 2.08 Å; nearest metal Ga at 3.32 Å", "initial-state_shift_in_r²SCAN_eV": 0.2, "shift_with_the_hole_eV": {"r²SCAN": 0.23, "LAK": 0.21, "HSE06": 0.25}}, {"line": "In 3d of atom 9", "neighbours": "O at 2.04, 2.15, 2.17, 2.19, 2.22 and 2.35 Å; nearest metal Ga at 2.99 Å", "initial-state_shift_in_r²SCAN_eV": -0.34, "shift_with_the_hole_eV": {"r²SCAN": -0.36, "LAK": -0.34, "HSE06": -0.39}}, {"line": "Ga 2p of atom 14", "neighbours": "O at 1.80, 1.83, 1.89 and 1.91 Å; nearest metal Ga at 3.01 Å", "initial-state_shift_in_r²SCAN_eV": 0.18, "shift_with_the_hole_eV": {"r²SCAN": 0.21, "LAK": 0.22, "HSE06": 0.22}}, {"line": "Ga 2p of atom 42", "neighbours": "O at 1.82, 1.85, 1.88 and 1.88 Å; nearest metal Zn at 2.81 Å", "initial-state_shift_in_r²SCAN_eV": -0.12, "shift_with_the_hole_eV": {"r²SCAN": -0.14, "LAK": -0.15, "HSE06": -0.16}}, {"line": "Zn 2p of atom 64", "neighbours": "O at 1.94, 1.96, 2.01, 2.14 and 2.23 Å; nearest metal Ga at 2.75 Å", "initial-state_shift_in_r²SCAN_eV": -0.11, "shift_with_the_hole_eV": {"r²SCAN": -0.09, "LAK": -0.06, "HSE06": -0.09}}, {"line": "Zn 2p of atom 65", "neighbours": "O at 1.90, 1.94, 1.96 and 2.00 Å; nearest metal Ga at 2.88 Å", "initial-state_shift_in_r²SCAN_eV": -0.05, "shift_with_the_hole_eV": {"r²SCAN": -0.08, "LAK": -0.1, "HSE06": -0.07}}, {"line": "O 1s of atom 74", "neighbours_(and_how_many_O_each_metal_has)": "Ga at 1.82 Å (4 O), Ga at 1.87 Å (5 O), Zn at 1.94 Å (4 O)", "initial-state_shift_in_r²SCAN_eV": -0.3, "shift_with_the_hole_eV": {"r²SCAN": -0.25, "LAK": -0.28, "HSE06": -0.27}}, {"line": "O 1s of atom 91", "neighbours_(and_how_many_O_each_metal_has)": "Ga at 1.85 Å (4 O), Ga at 1.94 Å (4 O), In at 2.14 Å (5 O)", "initial-state_shift_in_r²SCAN_eV": 0.88, "shift_with_the_hole_eV": {"r²SCAN": 0.73, "LAK": 0.76, "HSE06": 0.79}}, {"line": "O 1s of atom 92", "neighbours_(and_how_many_O_each_metal_has)": "Ga at 1.82 Å (4 O), Ga at 1.85 Å (4 O), Zn at 2.02 Å (5 O)", "initial-state_shift_in_r²SCAN_eV": -0.38, "shift_with_the_hole_eV": {"r²SCAN": -0.3, "LAK": -0.3, "HSE06": -0.3}}, {"line": "O 1s of atom 115", "neighbours_(and_how_many_O_each_metal_has)": "Ga at 1.82 Å (4 O), Ga at 1.85 Å (4 O)", "initial-state_shift_in_r²SCAN_eV": -0.12, "shift_with_the_hole_eV": {"r²SCAN": -0.17, "LAK": -0.14, "HSE06": -0.17}}, {"line": "O 1s of atom 117", "neighbours_(and_how_many_O_each_metal_has)": "Ga at 1.87 Å (4 O), Ga at 1.89 Å (5 O), Ga at 2.14 Å (6 O)", "initial-state_shift_in_r²SCAN_eV": -0.35, "shift_with_the_hole_eV": {"r²SCAN": -0.46, "LAK": -0.47, "HSE06": -0.48}}, {"line": "O 1s of atom 142", "neighbours_(and_how_many_O_each_metal_has)": "Ga at 1.80 Å (4 O), Ga at 1.85 Å (4 O), In at 2.31 Å (6 O)", "initial-state_shift_in_r²SCAN_eV": -0.11, "shift_with_the_hole_eV": {"r²SCAN": -0.09, "LAK": -0.07, "HSE06": -0.08}}, {"line": "O 1s of atom 145", "neighbours_(and_how_many_O_each_metal_has)": "Ga at 1.80 Å (4 O), Ga at 1.81 Å (4 O), Ga at 2.03 Å (6 O)", "initial-state_shift_in_r²SCAN_eV": -0.32, "shift_with_the_hole_eV": {"r²SCAN": -0.15, "LAK": -0.18, "HSE06": -0.15}}, {"line": "O 1s of atom 163", "neighbours_(and_how_many_O_each_metal_has)": "Ga at 1.79 Å (4 O), Ga at 1.95 Å (5 O), Zn at 1.97 Å (4 O)", "initial-state_shift_in_r²SCAN_eV": -0.29, "shift_with_the_hole_eV": {"r²SCAN": -0.3, "LAK": -0.33, "HSE06": -0.32}}], "initial-state_shifts_of_all_its_atoms_in_r²SCAN_eV": {"In": {"atoms": 12, "standard_deviation": 0.31, "least": -0.53, "most": 0.59, "mean_by_neighbours,_where_three_or_more_have_them": {"the 6 with 5 O": 0.11, "the 4 with 6 O": -0.31}}, "Ga": {"atoms": 48, "standard_deviation": 0.22, "least": -0.53, "most": 0.46, "mean_by_neighbours,_where_three_or_more_have_them": {"the 36 with 4 O": 0.02, "the 11 with 5 O": -0.05}}, "Zn": {"atoms": 12, "standard_deviation": 0.26, "least": -0.52, "most": 0.55, "mean_by_neighbours,_where_three_or_more_have_them": {"the 9 with 4 O": 0.01, "the 3 with 5 O": -0.01}}, "O": {"atoms": 102, "standard_deviation": 0.37, "least": -1.1, "most": 0.88, "mean_by_neighbours,_where_three_or_more_have_them": {"the 23 with Ga2Zn": -0.02, "the 3 with Ga2Zn2": 0.25, "the 21 with Ga3": 0.18, "the 7 with In2Ga": 0.03, "the 23 with InGa2": 0.06, "the 3 with InGa2Zn": 0.03, "the 10 with InGaZn": -0.43}}}, "mean_binding_energy_of_O_1s_less_a_metal_line's,_less_the_same_in_its_crystalline_oxide_eV": {"In 3d, against In₂O₃": {"r²SCAN": 0.31, "LAK": 0.36, "HSE06": 0.26}, "Ga 2p, against β-Ga₂O₃": {"r²SCAN": -0.11, "LAK": -0.07, "HSE06": -0.12}, "Zn 2p, against ZnO": {"r²SCAN": -0.1, "LAK": -0.05, "HSE06": -0.08}}, "mean_seconds_for_one_hole_on_16_vCPUs,_with_the_last_two_starting_from_r²SCAN's_orbitals": {"the start in PBEsol": 298, "r²SCAN": 497, "LAK": 473, "HSE06": 2988}, "run_times": ["r²SCAN ground state, with core levels and field gradients, in VASP (174 atoms): 579 s on 16 vCPUs (Intel Xeon).", "single points with a core hole in r²SCAN, then LAK, then HSE06, in VASP, 14 runs (174 atoms): 2,997 to 6,889 s each on 16 vCPUs (AMD EPYC, Intel Xeon).", "LAK ground state, with core levels and field gradients, in VASP (174 atoms): 875 s on 16 vCPUs (Intel Xeon).", "HSE06 ground state, with core levels and field gradients, in VASP (174 atoms): 3,403 s on 16 vCPUs (AMD EPYC)."]}